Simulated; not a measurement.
{"formula": "Cs4AgAuBr2", "space_group": "I4/mmm", "property": "refractive index and optical absorption", "method": {"name": "r²SCAN+rVV10 by independent particles, moved to HSE06's gap, without excitons, local fields, phonons or spin–orbit coupling", "program": "dft", "known_error": "In our tests on 54 crystals with direct gaps over 1.2 eV, it missed the refractive index measured below the gap by 3% on average, while Abbe numbers were about a quarter too high, and absorption near the edge was often only half the measured."}, "notes": ["If p, d or f levels of Au form a band edge, spin–orbit coupling mixes them, which can shrink the spread between polarisations.", "The onsets share the error of HSE06's gap. In our tests on 80 compounds of Cu or Ag, HSE06 missed the measured gap by 0.35 eV on average, and was usually too narrow.", "Coordinates of k are in the reciprocal axes of the conventional cell.", "The remaining notes are on the crystal's structure and ground state.", "r²SCAN+rVV10 puts Cu's and Ag's filled d levels too high, so such a compound's gap is typically 0.6 to 1.1 eV too narrow, and can close."], "caution": "Some of these results are doubtful; see the notes after them.", "structure": {"cell": {"a": 7.244, "c": 14.488}, "sites": [["Cs", "4c", 0, 0.5, 0], ["Cs", "4e", 0, 0, 0.2555], ["Ag", "2a", 0, 0, 0], ["Au", "2b", 0, 0, 0.5], ["Br", "4d", 0, 0.5, 0.25]], "relaxed_in": "r²SCAN+rVV10", "starting_structure": "a calculated one from the Alexandria database"}, "values": {"refractive_index_at_long_wavelengths": 1.97, "electronic_permittivity": 3.86, "refractive_index_at_589_nm": 2.17, "refractive_index_at_589_nm_by_polarisation": {"across c": 2.19, "along c": 2.16}, "birefringence_at_long_wavelengths": 0.037, "birefringence_at_589_nm": 0.025, "abbe_number": null, "onset_of_direct_absorption_at_1_per_μm_eV": 1.87, "onset_above_band_gap_eV": 0.01, "onset_of_direct_absorption_at_10_per_μm_eV": 2.74, "direct_absorption_at_589_nm_per_μm": 7.0, "efficiency_of_an_ideal_solar_cell_0.5_μm_thick_by_direct_absorption_percent": 25.4}, "ground_state": {"method": "r²SCAN+rVV10", "program": "dft", "energy_above_hull_meV_per_atom": 115, "magnetic_order": "none"}, "notes_on_the_results": {"notes": ["Every transition is moved up by 0.24 eV, which makes the least direct gap 1.86 eV, as in HSE06. That is also its band gap.", "The transition across r²SCAN+rVV10's least direct gap, at the zone-boundary point k = (0.5, 0.5, 0), is allowed: its Kane energy 2|p|²/m is 1.23 eV, as a mean over polarisations (1.8 across c and 0.00 along c).", "Some polarisation reaches 1 per μm at 1.86 eV, and at 2.51 eV all of them do, a spread of 0.65 eV. By axis, it is first reached at 1.86 eV across c and 2.51 eV along c.", "Up to 9 eV, the mean ε₂, smoothed by 0.1 eV, has peaks of 3.2 at 3.2 eV, 2.5 at 5.2 eV, 2.5 at 5.9 eV and 2.1 at 8.0 eV.", "Light of 589 nm lies above the direct gap, so the index there is the real part of a complex one, which we haven't tested and which can change fast with the wavelength. The mean index doesn't rise from 656 nm to 486, where it is 2.40 and 2.22, so it has no Abbe number.", "Sunlight (AM1.5G) offers 18.0 mA/cm² above the band gap of 1.86 eV, of which a film 500 nm thick on a mirror, with no reflection at its front, absorbs 17.7. With only the radiative loss of a perfect absorber with that gap, a film's efficiency would be 25.4%.", "Spin–orbit coupling, which is left out, narrows the least direct gap by 0.09 eV, and may move the onsets by as much.", "The remaining notes are on the crystal's structure and ground state.", "The crystal's relaxation began in space group Fmmm with 8 atoms in the primitive cell, and ended within 0.03 Å of the higher symmetry of space group I4/mmm."]}, "run_times": {"this_property": ["HSE06 single point with band energies (8 atoms, 32 k-points, bands at 1 k-point): 11 s on 16 vCPUs (AMD EPYC).", "r²SCAN+rVV10 single point with independent-particle optics (8 atoms, 75 k-points, 107 bands, k·p interpolation between the k-points): 55 s on 4 vCPUs (Intel Xeon).", "r²SCAN+rVV10 single point with independent-particle optics (8 atoms, 75 k-points, 1 k-point for the optics, 20 empty bands): 38 s on 4 vCPUs (Intel Xeon).", "Together these used 9.1 vCPU-minutes."]}}